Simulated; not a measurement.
{"formula": "La2O3", "space_group": "R-3c", "property": "Seebeck coefficient against doping and temperature", "of": {"carriers": "electrons"}, "method": {"name": "Boltzmann equation at a constant relaxation time, on HSE06's bands with spin–orbit coupling, as our own script fitted them to its levels and r²SCAN's", "program": "The DFT code and BoltzTraP2 26.3.1", "known_error": "In our only tests with gaps over 1 eV in r²SCAN, on three oxides and TiCoSb, whose gaps reach 2.2 eV, it fell short of all 14 measured coefficients, typically by a third."}, "notes": ["BoltzTraP2 interpolated the bands from 232 k-points that symmetry leaves distinct, and misses further points near the edges by about 2 meV.", "Each mass is that of one parabolic band with as many electrons and the same conductivity or Seebeck coefficient.", "The values without an axis are for grains of all orientations side by side.", "While one sign of carrier conducts, the coefficient depends on how the relaxation time changes with energy, and not on its length. The second set of values has scattering in proportion to the density of states, which in doped crystals missed measurements by more, nearly always falling short, and sometimes had the wrong sign.", "Doping only moves the Fermi level in the static crystal's bands, which is crude at 10²¹ per cm³. Phonon drag and polarons are left out, and whether the crystal can be so doped or so heated isn't calculated.", "The remaining notes are on the crystal's structure and ground state.", "The gap in r²SCAN is typically 20 to 30% too narrow, by our tests."], "structure": {"cell": {"a": 6.251, "c": 15.628}, "sites": [["La", "12c", 0, 0, 0.1374], ["O", "18e", 0.2856, 0, 0.25]], "relaxed_in": "r²SCAN", "starting_structure": "a calculated one from the Alexandria database"}, "values": {"net_doping_per_cm3": [1e+18, 1e+19, 1e+20, 1e+21], "seebeck_coefficient_microvolt_per_K": {"300 K": [-420, -228, -79, -49], "600 K": [-517, -322, -149, -91], "900 K": [-603, -406, -227, -133]}, "seebeck_coefficient_with_scattering_by_density_of_states_microvolt_per_K": {"300 K": [-366, -179, -43, 76], "600 K": [-455, -260, -85, 52], "900 K": [-517, -320, -134, 16]}, "seebeck_coefficient_by_axis_microvolt_per_K": {"a": {"300 K": [-416, -224, -73, -27], "600 K": [-506, -311, -134, -79], "900 K": [-586, -389, -209, -130]}, "c": {"300 K": [-424, -232, -85, -58], "600 K": [-528, -333, -162, -97], "900 K": [-618, -421, -242, -135]}}, "conductivity_over_relaxation_time_1e18_per_ohm_m_s": {"300 K": [0.05, 0.49, 4.5, 20], "600 K": [0.044, 0.43, 3.9, 19], "900 K": [0.033, 0.33, 3.0, 17]}, "conductivity_over_relaxation_time_by_axis_1e18_per_ohm_m_s": {"a": {"300 K": [0.039, 0.38, 3.3, 8.9], "600 K": [0.033, 0.32, 2.8, 9.7], "900 K": [0.023, 0.23, 2.0, 9.5]}, "c": {"300 K": [0.071, 0.71, 6.8, 42], "600 K": [0.067, 0.66, 6.2, 37], "900 K": [0.054, 0.53, 4.9, 32]}}, "fermi_level_above_the_conduction_band_bottom_eV": {"300 K": [-0.06, 0.01, 0.12, 0.37], "600 K": [-0.18, -0.06, 0.1, 0.33], "900 K": [-0.34, -0.16, 0.03, 0.28]}, "conductivity_mass_in_electron_masses": {"300 K": [0.57, 0.57, 0.63, 1.4], "600 K": [0.64, 0.65, 0.72, 1.5], "900 K": [0.85, 0.86, 0.95, 1.7]}, "seebeck_mass_in_electron_masses": {"300 K": [0.56, 0.57, 0.59, 1.6], "600 K": [0.6, 0.61, 0.65, 1.6], "900 K": [0.78, 0.79, 0.87, 1.7]}, "highest_power_factor_over_relaxation_time_1e10_W_per_m_K2_s": {"300 K": 4.7, "600 K": 15, "900 K": 30}, "doping_at_that_power_factor_per_cm3": {"300 K": 1e+21, "600 K": 1e+21, "900 K": 1e+21}, "seebeck_coefficient_at_that_power_factor_microvolt_per_K": {"300 K": -49, "600 K": -91, "900 K": -133}, "with_a_coefficient_of_at_least_100_microvolt_per_K": {"highest_power_factor_over_relaxation_time_1e10_W_per_m_K2_s": {"300 K": 3.1, "600 K": 8.9}, "doping_at_that_power_factor_per_cm3": {"300 K": 4e+19, "600 K": 3e+20}, "seebeck_coefficient_at_that_power_factor_microvolt_per_K": {"300 K": -129, "600 K": -100}}, "gap_of_these_bands_eV": 5.15}, "ground_state": {"method": "r²SCAN", "program": "dft", "energy_above_hull_meV_per_atom": 51, "magnetic_order": "none"}, "notes_on_the_results": {"notes": ["The bands are r²SCAN's, corrected by a fit to HSE06's own levels at 49 k-points. Near the edges the fit misses a point that is left out of it by about 4 meV, on average.", "The bands have a gap of 5.15 eV, against a gap of 4.21 eV in r²SCAN with spin–orbit coupling. HSE06 places f bands only roughly, so these results would be unreliable if the narrow f bands of La lay near a band edge, which this calculation doesn't tell.", "Within 0.3 eV of their bottom, the conduction bands have minima at Γ (one valley).", "The highest power factor is sought among the dopings of 10¹⁷ to 10²¹ per cm³ that give the coefficient the carriers' own sign, and leave the Fermi level within 0.5 eV of the gap. At 300, 600 and 900 K it is still rising at one of those limits. At 300 and 600 K its coefficient is under 100 μV/K in size, so the carriers' own conduction of heat would leave a poor thermoelectric.", "The remaining notes are on the crystal's structure and ground state.", "The crystal lies 51 meV per atom above another structure of this formula, one from the Materials Project in space group P-3m1."]}, "run_times": {"this_property": ["r²SCAN+SOC single point with band energies, 4 runs (10 atoms, 4×4×4 k-mesh): from 11 s (bands at 23 k-points) to 42 s (bands at 151 k-points) on 16 vCPUs, summing to 81 s.", "r²SCAN+SOC single point with band energies, 2 runs (10 atoms, 4×4×4 k-mesh): 11 s (bands at 6 k-points) and 18 s (bands at 7 k-points) on 4 vCPUs.", "Gaussian-process model of a hybrid's correction to the bands, 3 runs: 2 s each on 4 vCPUs (AMD EPYC), summing to 6 s.", "HSE06+SOC single point with band energies, 2 runs (10 atoms, 3×3×3 k-mesh, light settings): 72 s (bands at 19 k-points) and 3.6 min (bands at 24 k-points) on 16 vCPUs.", "BoltzTraP2, band interpolation and Boltzmann transport (10 atoms, 13 bands, 232 irreducible k-points): 7 s on 4 vCPUs (AMD EPYC).", "BoltzTraP2, band interpolation and search for valleys (10 atoms, 13 bands, 232 irreducible k-points): 2 s on 4 vCPUs (AMD EPYC).", "Together these used 1.7 vCPU-hours."]}}